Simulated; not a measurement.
{"formula": "Zr5Mo", "space_group": "C2/m", "property": "relaxed structure and formation energy", "method": {"name": "r²SCAN", "program": "dft", "known_error": "On alloys and other crystals with few anions or none in our tests, it missed measured formation enthalpies by 0.05 eV per atom and volumes by 1.5% on average. Its competing phases and elements may have used any of our builds. Put on one zero, their energies agreed within 0.13 meV per atom in nine of ten, but about one magnetic run in fifty ended in another state."}, "notes": ["A learned potential took the relaxation's first steps, and DFT finished it. No distortion of lower symmetry was looked for, except any that an order of spins or orbitals brings, so the crystal may be unstable against one.", "The hull is built from a list of measured and predicted phases of these elements, in the same method. Most of those were relaxed by a learned potential and then loosely by DFT, which in a few left the potential's cell as it was.", "In our tests the cohesive energies of 22 transition metals missed by 0.4 eV per atom on average, and a compound carries its elements' errors in proportion.", "The states at the Fermi level are averaged over about 0.1 eV.", "A label such as Zr1 counts that element's sites, in the structure's order.", "The formation energy is relative to ω-Zr (lower in r²SCAN than its usual form) and bcc Mo.", "Our list of phases has no other structure of this formula, so none was compared."], "values": {"formation_energy_eV_per_atom": 0.027, "energy_above_hull_meV_per_atom": 59, "cohesive_energy_eV_per_atom": 5.65, "band_gap_eV": 0.0, "states_at_fermi_level_per_eV_per_atom": 1.18, "unenhanced_sommerfeld_coefficient_mJ_per_K2_per_mol_of_atoms": 2.78, "density_g_per_cm3": 7.0, "volume_Å3_per_atom": 21.83, "magnetic_order": "none", "dimensions_of_bonding": 3, "is_polar": false, "nearest_neighbours_Å": {"Zr–Mo": 2.79, "Zr–Zr": 3.06}, "neighbours": {"Zr1": "12 Zr at 3.09 to 3.49 Å", "Zr2": "2 Mo at 2.93 Å and 11 Zr at 3.17 to 3.49 Å", "Zr3": "2 Mo at 2.79 Å and 10 Zr at 3.06 to 3.41 Å", "Mo": "8 Zr (4 at 2.79 and 4 at 2.93 Å) [cube]"}, "shortest_distances_of_other_pairs_Å": {"Mo–Mo": 3.41}, "lowest_mixture_of_other_formulas": [{"formula": "Zr", "share_of_atoms": 0.75}, {"formula": "ZrMo2", "space_group": "Fd-3m", "share_of_atoms": 0.25, "formation_energy_eV_per_atom": -0.13, "structure_is_from": "the Materials Project"}], "energy_above_that_mixture_meV_per_atom": 59}, "structure": {"cell": {"a": 11.1, "b": 3.413, "c": 7.367, "beta": 110.17}, "sites": [["Zr", "2a", 0, 0, 0], ["Zr", "4i", 0.3347, 0, 0.1917], ["Zr", "4i", 0.3548, 0, 0.6424], ["Mo", "2c", 0, 0, 0.5]], "relaxed_in": "r²SCAN", "before_relaxation": {"source": "a calculated one from the Alexandria database", "space_group": "C2/m", "cell": {"a": 11.1, "b": 3.409, "c": 7.336, "beta": 109.85}, "sites": [["Zr", "2a", 0, 0, 0], ["Zr", "4i", 0.3348, 0, 0.1905], ["Zr", "4i", 0.353, 0, 0.6453], ["Mo", "2c", 0, 0, 0.5]]}}, "notes_on_the_results": {"notes": ["The relaxed crystal is itself among the listed phases, one from Alexandria.", "No lower state came from starting with parallel or opposed spins."]}, "run_times": {"relaxation_and_ground_state": ["The learned potential PET-MAD, first guess at the structure, which DFT may not use (6 atoms): 13 s on 4 vCPUs (AMD EPYC).", "r²SCAN single point, 20 runs: from 5 s (6 atoms, 240 k-points, light settings) to 72 s (12 atoms, 150 k-points, spin-polarised, light settings) on 4 vCPUs, summing to 6.1 min.", "r²SCAN relaxation, 2 runs (6 atoms): 14 s (288 k-points, 6 steps) and 39 s (800 k-points, 4 steps) on 4 vCPUs (Intel Xeon 6975P-C).", "r²SCAN single point with band energies (6 atoms, 392 k-points, bands at 451 k-points): 30 s on 4 vCPUs (AMD EPYC 9R45).", "Together these used 31 vCPU-minutes."]}}